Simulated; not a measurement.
{"material": "amorphous Si₇₁B₂₁Ca₈ oxide", "nominal_atomic_percent": {"B": 7.46, "Ca": 2.84, "O": 64.48, "Si": 25.22}, "how_its_cells_were_made": "The learned potential PET-MAD-S 1.6 cooled 6 melts of about 101 atoms (starting temperature 4400 to 4500 K) at 120 K/ps, with its pressure corrected to DFT's, to 45% of their starting temperature, and then to 300 K in a few ps. VASP, in r²SCAN+rVV10 without spin, then relaxed each glass's atoms and volume at 0 K. Springs kept the hot anions from pairing. So fast a quench leaves more disorder than a real glass has, and the composition may really crystallise or unmix.", "cell": "Number 5 of 6. One cell's values scatter about the glass's.", "atoms_in_the_cell": {"B": 8, "Ca": 3, "O": 65, "Si": 25}, "structure": {"method": "A learned potential's quench, last relaxed in r²SCAN+rVV10 by our DFT code.", "cubic_cell_side_angstrom": 11.434, "positions_angstrom": {"B": [[11.22, 0.48, 0.6], [9.89, 8.33, 4.07], [8.34, 2.74, 9.2], [6.15, 2.29, 8.12], [10.31, 4.72, 1.04], [9.97, 2.26, 4.8], [8.67, 7.09, 8.21], [11.38, 5.75, 8.02]], "Ca": [[0.89, 3.73, 5.86], [6.86, 4.76, 7.08], [9.59, 5.67, 5.32]], "O": [[10.16, 3.59, 1.78], [1.39, 9.02, 9.74], [11.15, 5.68, 1.53], [3.88, 9.38, 10.53], [8.5, 6.19, 7.23], [9.41, 2.16, 9.8], [0.99, 2.27, 7.41], [4.2, 8.62, 5.84], [4.9, 6.64, 9.94], [5.82, 2.87, 1.21], [2.21, 9.14, 0.98], [0.05, 5.6, 6.7], [4.46, 1.1, 11.33], [7.45, 5.02, 4.85], [4.14, 7.3, 1.31], [0.23, 1.6, 1.23], [3.03, 7.57, 8.22], [3.55, 8.77, 3.28], [5.53, 6.78, 4.57], [7.46, 2.0, 8.47], [11.13, 0.41, 10.67], [1.59, 7.18, 2.47], [4.42, 4.94, 0.35], [5.35, 6.71, 7.23], [10.66, 4.88, 8.83], [10.25, 1.65, 3.57], [10.62, 7.22, 3.63], [6.45, 9.79, 10.79], [5.56, 4.88, 2.82], [4.46, 10.84, 4.56], [10.76, 8.27, 1.26], [8.83, 6.68, 9.53], [0.95, 8.91, 7.17], [3.57, 2.03, 6.84], [5.02, 11.31, 9.1], [2.97, 3.31, 4.84], [11.23, 10.89, 5.89], [10.22, 0.25, 8.14], [9.62, 4.9, 11.32], [5.91, 2.65, 6.85], [10.85, 10.87, 1.4], [5.13, 1.93, 4.53], [5.29, 0.49, 2.32], [9.67, 9.42, 3.3], [5.03, 4.42, 5.49], [5.42, 8.81, 8.56], [2.12, 11.29, 7.24], [10.24, 3.56, 4.99], [8.17, 4.11, 9.24], [8.49, 9.8, 1.0], [2.81, 1.37, 9.24], [3.4, 3.5, 2.18], [1.0, 3.08, 3.21], [0.54, 6.79, 8.7], [2.0, 9.89, 5.02], [8.68, 11.05, 10.13], [6.86, 8.59, 5.97], [8.7, 8.44, 7.91], [7.07, 0.65, 0.46], [9.36, 8.16, 5.32], [8.65, 10.52, 6.34], [2.57, 7.02, 10.89], [5.24, 2.43, 9.14], [9.51, 1.48, 5.84], [2.93, 1.18, 3.3]], "Si": [[3.53, 9.54, 4.69], [5.52, 7.7, 5.88], [2.47, 8.69, 10.88], [9.37, 5.16, 9.76], [2.29, 1.43, 7.67], [9.88, 0.6, 9.66], [2.88, 8.08, 2.03], [4.46, 0.73, 3.68], [2.59, 2.77, 3.37], [1.47, 8.05, 8.42], [5.94, 5.21, 4.36], [4.49, 2.84, 5.74], [4.32, 1.22, 9.72], [4.81, 4.06, 1.66], [9.9, 0.1, 6.56], [7.68, 10.68, 11.32], [11.43, 7.1, 2.17], [5.21, 9.87, 9.76], [11.11, 2.47, 2.47], [1.21, 10.29, 6.37], [5.67, 1.28, 0.97], [4.61, 7.41, 8.53], [8.37, 8.94, 6.4], [9.93, 9.6, 1.69], [4.04, 6.44, 11.34]]}}, "density": {"method": "The volume that VASP's r²SCAN+rVV10 gave after the learned potential's quench.", "known_error": "It was 4% from the measured density (root mean square) in 45 oxide glasses and dense films.", "g_per_cm3": 2.16}, "thermal_conductivity": {"method": "Calculated by the harmonic theory of Allen and Feldman, in r²SCAN+rVV10 without spin, by our plane-wave PAW DFT code. That relaxed the cell's atoms again at its volume, to 0.003 eV/Å, and found its force constants by perturbation theory, at 500 eV and Γ. They were interpolated to 4×4×4 wavevectors, with the long-ranged forces of the Born charges. A mode's diffusivity sums its couplings to the others by the heat flux, and we gave that sum's delta function a Gaussian's standard deviation of 1.5 meV, which is four spacings of the lower half of the modes. The modes have Bose–Einstein statistics, and the structure is frozen at every temperature. Anharmonicity, the long free paths of sound waves, any electrons' heat and a film's interfaces are left out.", "known_error": "It usually reads low, and it failed its check on films. For about 55 bulk oxide glasses at room temperature, it gave a median 0.8 of the measured value, and 0.65 to 1.1 for eight in ten. About a quarter of those were measured as diffusivities, which we multiplied by our own heat capacities. For 19 oxide and nitride films the median was 0.8 too, but that range was 0.5 to 1.6, and it predicted the changes between one laboratory's films no better than assuming none. In–Zn and In–Ga–Zn oxides read 0.45 to 0.75, and no oxide of Hf or Zr could be checked. Other temperatures are nearly unchecked, and the cold values can be much lower still, as Si₃N₄'s was at 100 K.", "at_300_k_w_per_m_k": 0.776, "along_x_y_and_z_at_300_k_w_per_m_k": [0.638, 0.763, 0.927], "by_temperature_w_per_m_k": {"100 K": 0.391, "150 K": 0.539, "200 K": 0.643, "250 K": 0.719, "300 K": 0.776, "400 K": 0.855, "500 K": 0.906, "600 K": 0.94}}, "dielectric_response": {"method": "Perturbation theory in r²SCAN+rVV10 by our DFT code, on a shifted 2×2×2 mesh, with the ions' part from the harmonic modes at Γ. One soft mode can dominate that part in a cell.", "known_error": "These weren't themselves checked against measurements. In 356 oxide cells both constants were a median 2% above those of a method in VASP, whose static constant erred by about 25% against measured oxides. That one was 1.6 to 1.8 times too high for five of nine films with much La or Zr, and only 0.4 to 0.6 of the four highest measured constants, those of Nb₂O₅, SrTa₂O₆, LaLuO₃ and a bismuth borate.", "electronic_dielectric_constant": 2.16, "static_dielectric_constant": 4.05, "mean_born_charges_e": {"B": 2.16, "Ca": 2.22, "O": -1.6, "Si": 3.21}}, "run_times": ["r²SCAN+rVV10 relaxation, perturbation theory with a field and Allen–Feldman sums in our DFT code (101 atoms): 395 s on 16 vCPUs (AMD EPYC)."]}